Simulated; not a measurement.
{"formula": "FePCl8", "space_group": "Pbcm", "property": "altermagnetism and spin splitting", "method": {"name": "r²SCAN+U+rVV10 (U = 2.5 eV on Fe)", "program": "dft", "known_error": "Its classing of a given order agreed with a second analysis for all 137 antiferromagnets in our tests, so it is as sure as the calculated order and structure."}, "notes": ["The remaining notes are on the crystal's structure and ground state.", "In our tests on five chlorides and bromides, the gap in r²SCAN with a U was up to 1.5 eV too narrow.", "r²SCAN+U+rVV10 can choose the wrong magnetic order, or give one to a crystal that really has none."], "structure": {"cell": {"a": 5.981, "b": 13.582, "c": 13.644}, "sites": [["Fe", "4d", 0.2479, 0.0247, 0.25], ["P", "4c", 0.5453, 0.25, 0], ["Cl", "4d", 0.183, 0.1862, 0.25], ["Cl", "4d", 0.3885, 0.501, 0.25], ["Cl", "8e", 0.114, 0.5405, 0.6142], ["Cl", "8e", 0.2631, 0.7018, 0.1053], ["Cl", "8e", 0.3537, 0.144, 0.5467]], "relaxed_in": "r²SCAN+U+rVV10 (U = 2.5 eV on Fe)", "starting_structure": "a calculated one from the Materials Project"}, "values": {"is_altermagnet": false, "largest_spin_moment_within_a_sphere_μB": 3.89, "best_other_order_less_best_altermagnet_meV_per_magnetic_atom": -2.0}, "ground_state": {"method": "r²SCAN+U+rVV10", "program": "dft", "energy_above_hull_meV_per_atom": 0, "magnetic_order": "antiferromagnetic"}, "notes_on_the_results": {"notes": ["In the calculated order, spins are parallel out to 5.98 Å, and opposed in all of the Fe–Fe pairs at 7.41 Å and in all at 7.43 Å. The real crystal's pattern can be another.", "It isn't an altermagnet, since an inversion takes one spin's atoms to the other's, which makes the two spins' bands the same at every k-point. Of the orders that were searched, the best altermagnet lies 2 meV per Fe higher. That compares the best order of each sort on the structure and k-points of the search's rougher runs, and so leaves out what each gains by relaxing."]}}